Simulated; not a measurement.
{"formula": "Y2Hf2O5Se2", "space_group": "I4/mmm", "property": "Bader charges", "method": {"name": "r²SCAN, with Bader's analysis of the density", "program": "our DFT code", "known_error": "In our tests on over 100 crystals, our DFT code's and VASP's mean charges of an element differed by 0.01 e in the median, and by about 0.3 e at most, in perchlorates, where our DFT code's match a calculation with all the electrons."}, "notes": ["Sites are numbered by element in the order of the structure's list, and are given only where an element's atoms differ by 0.05 e or more.", "A Bader charge is not an oxidation state: in a salt it's usually smaller, and in an alloy it also counts how the atoms share the space.", "Our own script averages the atoms' charges, and gives any maximum of the density on a bond between two like atoms of a non-metal or metalloid to those atoms.", "The values leave out spin–orbit coupling.", "The remaining notes are on the crystal's structure and ground state.", "The gap in r²SCAN is typically 20 to 30% too narrow, by our tests.", "With spin–orbit coupling a gap in r²SCAN is usually too narrow, so it needn't be nearer the real one than the gap without."], "structure": {"cell": {"a": 3.944, "c": 24.362}, "sites": [["Y", "4e", 0, 0, 0.3343], ["Hf", "4e", 0, 0, 0.0796], ["O", "2a", 0, 0, 0], ["O", "8g", 0, 0.5, 0.1031], ["Se", "4e", 0, 0, 0.2065]], "relaxed_in": "r²SCAN", "starting_structure": "a calculated one, made by putting other elements into a structure from the Materials Project or the Crystallography Open Database and relaxing it with the learned potential PET-OMat"}, "values": {"mean_charges_e": {"Y": 2.1, "Hf": 2.67, "O": -1.39, "Se": -1.29}, "charges_of_unlike_sites_e": {"O1": -1.31, "O2": -1.41}, "mean_basin_volumes_Å3": {"Y": 13.5, "Hf": 10.9, "O": 16.1, "Se": 28.2}}, "ground_state": {"method": "r²SCAN", "program": "our DFT code", "energy_above_hull_meV_per_atom": 35, "magnetic_order": "none"}, "run_times": {"this_property": ["Our DFT code, r²SCAN single point with Bader charges (11 atoms, 200 k-points): 26 s on 4 vCPUs (AMD EPYC)."]}}